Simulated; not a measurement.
{"material": "amorphous Ga₀.₉Zn₀.₁O₁.₄₅ on InGaAs₂", "family": "amorphous insulators on silicon, germanium and other cubic channels", "design": {"channel": "InGaAs2", "host": "Ga", "guest": "Zn", "share": 0.1, "nitrogen": 0}, "what": "one periodic stack of amorphous Ga₀.₉Zn₀.₁O₁.₄₅ and InGaAs₂(001), with two interfaces", "formula": "Ga88In24Zn7As40O115", "method": "A stack is periodic, with two abrupt interfaces on InGaAs₂(001), and has no native oxide, interlayer, hydrogen or fixed charge. Both of the channel's faces end in Ga and In. The insulator has just enough extra anions to take the electrons of the faces' cut bonds. The channel is an unstrained, ordered cell of eight atoms, and not a random alloy. The insulator was melted and quenched between the faces by the learned potential PET-MAD, with every mass set to 25 u, under restraints that keep the channel whole, its back bonds free of anions, the anions apart and the film unpolarised. Then r²SCAN relaxed it for up to about eight steps at one k-point, with the channel's inner planes held, and lined up the two sides by the potentials at their atoms. The insulator's edges are medians over 6 cells of the glass alone, which PET-MAD quenched and r²SCAN relaxed. They are from PBE0 with 1/ε∞ of exact exchange, in one snapshot of PET-MAD's zero-point and 300 K vibrations. The channel's edges are HSE06's at r²SCAN's lattice, with the valence edge raised as spin–orbit coupling raises r²SCAN's. The code is our DFT code, but for the channel's lattice and spin–orbit shift and the glass's ε∞, which are VASP's.", "check_against_measurements": {"summary": "This method failed its check, against internal photoemission from one group on 12 channels and photoemission from seven groups on silicon. Between channels, a change in the insulator's conduction edge over the channel's valence edge was 0.68 eV off (root mean square), where 0.5 was allowed and predicting no change gives 0.70. A change of insulator was 0.69 eV off for electrons, against 0.64, and 0.87 for holes, against 0.92. Without silica, both were about twice as far off as predicting no change. Against internal photoemission, the conduction edges of insulators other than silica lay 0.5 eV too low on silicon, on average, and 0.5 eV too high on germanium. Barriers for holes were 0.7 eV too high on average, and Al₂O₃'s and HfO₂'s on silicon 0.9 to 2.3 eV too high. Nine of the alloy channels weren't compared, SiGe among them. The channel's gap, which the barrier for electrons subtracts, is unchecked, as are the density, the permittivity and the bonds.", "properties": {}}, "caveats": ["The potential feels no long-range field, and it sets where the ions near the interface end up, and so the interface's dipole. Melting eight pairs again in r²SCAN moved their mean barriers by up to 0.7 eV, and the standard errors leave that out.", "A stack has a gap if r²SCAN gives it over 0.3 eV at its one k-point. The others are averaged in, and the mean is unsound if they are the majority.", "By our own rule, a cell is partly crystallised if its cations' strongest Bragg peak is over half a perfect crystal's. Glassy ones have 0.15 to 0.4 of it, and some lie between.", "The hybrid's gaps of these glasses can miss those of real films by about 2 eV either way. Silica's is 9.9 eV against a measured 8.9 (Afanas'ev and Stesmans, 2000)."], "this_stack": {"electron_barrier_ev": 0.752, "hole_barrier_ev": 3.266, "r2scan_gap_at_one_k_point_ev": 1.211}, "mean_of_all_stacks": {"electron_barrier_ev": 0.676, "hole_barrier_ev": 3.341, "percent_with_a_gap": 100.0}, "partly_crystallised": false, "strongest_bragg_peak_of_the_cations": 0.133, "mean_atom_of_the_channel_faces": {"bonds_to_insulator_anions": 2.125, "bonds_to_insulator_cations": 0.25, "bonds_along_the_face": 0.0, "share_with_under_four_bonds": 0.0}, "largest_force_left_ev_angstrom": 0.148, "quench_ps": 15.0, "structure_from_learned_potential": {"lattice_angstrom": [[11.782, 0.0, 0.0], [0.0, 11.782, 0.0], [0.0, 0.0, 33.704]], "sites_fractional": [["Ga", 0.9691, 0.9815, 0.4353], ["In", 0.2891, 0.2796, 0.4461], ["Ga", 0.0165, 0.5004, 0.4285], ["In", 0.2144, 0.711, 0.4359], ["Ga", 0.4933, 0.9975, 0.4434], ["In", 0.7883, 0.283, 0.4327], ["Ga", 0.5222, 0.5079, 0.4319], ["In", 0.7487, 0.7399, 0.4381], ["As", 0.1318, 0.3631, 0.3933], ["As", 0.3906, 0.1324, 0.3974], ["As", 0.1116, 0.8721, 0.3956], ["As", 0.3869, 0.6293, 0.394], ["As", 0.6279, 0.3754, 0.3906], ["As", 0.8898, 0.1284, 0.3899], ["As", 0.6146, 0.8758, 0.3977], ["As", 0.8903, 0.6302, 0.3915], ["Ga", 0.0072, 0.2502, 0.3485], ["In", 0.2525, 0.0043, 0.3529], ["Ga", 0.0019, 0.7541, 0.3485], ["In", 0.2543, 0.5012, 0.3498], ["Ga", 0.5029, 0.248, 0.3501], ["In", 0.7467, 0.9998, 0.351], ["Ga", 0.4998, 0.7558, 0.3511], ["In", 0.7565, 0.5064, 0.348], ["As", 0.1151, 0.125, 0.3059], ["As", 0.385, 0.375, 0.3059], ["As", 0.1151, 0.625, 0.3059], ["As", 0.385, 0.875, 0.3059], ["As", 0.6151, 0.125, 0.3059], ["As", 0.885, 0.375, 0.3059], ["As", 0.6151, 0.625, 0.3059], ["As", 0.885, 0.875, 0.3059], ["Ga", 0.0, 0.0, 0.2622], ["In", 0.25, 0.25, 0.2622], ["Ga", 0.0, 0.5, 0.2622], ["In", 0.25, 0.75, 0.2622], ["Ga", 0.5, 0.0, 0.2622], ["In", 0.75, 0.25, 0.2622], ["Ga", 0.5, 0.5, 0.2622], ["In", 0.75, 0.75, 0.2622], ["As", 0.1151, 0.375, 0.2185], ["As", 0.385, 0.125, 0.2185], ["As", 0.1151, 0.875, 0.2185], ["As", 0.385, 0.625, 0.2185], ["As", 0.6151, 0.375, 0.2185], ["As", 0.885, 0.125, 0.2185], ["As", 0.6151, 0.875, 0.2185], ["As", 0.885, 0.625, 0.2185], ["Ga", 0.0, 0.25, 0.1748], ["In", 0.25, 0.0, 0.1748], ["Ga", 0.0, 0.75, 0.1748], ["In", 0.25, 0.5, 0.1748], ["Ga", 0.5, 0.25, 0.1748], ["In", 0.75, 0.0, 0.1748], ["Ga", 0.5, 0.75, 0.1748], ["In", 0.75, 0.5, 0.1748], ["As", 0.1151, 0.125, 0.1311], ["As", 0.385, 0.375, 0.1311], ["As", 0.1151, 0.625, 0.1311], ["As", 0.385, 0.875, 0.1311], ["As", 0.6151, 0.125, 0.1311], ["As", 0.885, 0.375, 0.1311], ["As", 0.6151, 0.625, 0.1311], ["As", 0.885, 0.875, 0.1311], ["Ga", 0.0026, 0.0003, 0.0886], ["In", 0.256, 0.2484, 0.0864], ["Ga", 0.9984, 0.5025, 0.0911], ["In", 0.2575, 0.7469, 0.086], ["Ga", 0.5042, 0.0013, 0.0835], ["In", 0.7481, 0.2501, 0.0876], ["Ga", 0.4958, 0.5056, 0.0878], ["In", 0.7455, 0.756, 0.0863], ["As", 0.1207, 0.3904, 0.0497], ["As", 0.3925, 0.1327, 0.0388], ["As", 0.1206, 0.8782, 0.0447], ["As", 0.3893, 0.6234, 0.0397], ["As", 0.618, 0.3854, 0.0467], ["As", 0.8881, 0.1258, 0.0463], ["As", 0.6235, 0.8804, 0.037], ["As", 0.8915, 0.6273, 0.0482], ["Ga", 0.0112, 0.2589, 0.0103], ["In", 0.2313, 0.0226, 0.001], ["Ga", 0.0046, 0.7478, 0.0037], ["In", 0.2229, 0.5204, 0.9987], ["Ga", 0.5229, 0.2609, 0.9989], ["In", 0.7969, 0.9822, 0.9964], ["Ga", 0.5209, 0.7341, 0.9951], ["In", 0.7485, 0.516, 0.0046], ["O", 0.6562, 0.2831, 0.824], ["Ga", 0.9284, 0.6425, 0.7855], ["O", 0.4094, 0.6589, 0.8705], ["O", 0.914, 0.5081, 0.7626], ["O", 0.3995, 0.9012, 0.4692], ["O", 0.109, 0.1522, 0.9884], ["O", 0.4459, 0.5889, 0.6095], ["Ga", 0.6028, 0.3905, 0.9167], ["O", 0.0781, 0.1737, 0.5393], ["Ga", 0.3616, 0.3257, 0.8468], ["Ga", 0.9058, 0.9785, 0.5831], ["O", 0.772, 0.7183, 0.4981], ["Ga", 0.3966, 0.9298, 0.7461], ["Ga", 0.0111, 0.7828, 0.7017], ["O", 0.4338, 0.9888, 0.7963], ["Ga", 0.3412, 0.0889, 0.8264], ["Ga", 0.4438, 0.2881, 0.6411], ["O", 0.2882, 0.5572, 0.942], ["Ga", 0.828, 0.6352, 0.6516], ["Ga", 0.097, 0.6387, 0.6213], ["O", 0.5555, 0.3645, 0.6094], ["O", 0.3927, 0.7244, 0.6773], ["Ga", 0.744, 0.027, 0.7476], ["Ga", 0.1927, 0.9628, 0.9017], ["O", 0.0389, 0.9646, 0.9141], ["Ga", 0.9371, 0.8991, 0.7892], ["O", 0.657, 0.1583, 0.7444], ["O", 0.1498, 0.6844, 0.5723], ["O", 0.7685, 0.7762, 0.9053], ["O", 0.6925, 0.3864, 0.7365], ["O", 0.0936, 0.7658, 0.6544], ["Ga", 0.1712, 0.6015, 0.5219], ["O", 0.3311, 0.5529, 0.5332], ["O", 0.4821, 0.3528, 0.756], ["O", 0.436, 0.1818, 0.857], ["O", 0.06, 0.6765, 0.8121], ["Ga", 0.5256, 0.5553, 0.8596], ["O", 0.0521, 0.9673, 0.6032], ["O", 0.1762, 0.1458, 0.6655], ["O", 0.0964, 0.6667, 0.7303], ["Ga", 0.1584, 0.7507, 0.7759], ["O", 0.2308, 0.7325, 0.4962], ["O", 0.8296, 0.505, 0.6831], ["O", 0.2988, 0.2316, 0.8036], ["Ga", 0.1527, 0.52, 0.7112], ["Ga", 0.3504, 0.4137, 0.9297], ["O", 0.4322, 0.916, 0.8716], ["Ga", 0.4999, 0.8324, 0.6673], ["Zn", 0.9302, 0.8334, 0.9209], ["O", 0.9844, 0.4582, 0.8882], ["Ga", 0.5818, 0.3346, 0.5554], ["Ga", 0.9315, 0.1552, 0.507], ["O", 0.1109, 0.5828, 0.4612], ["Ga", 0.3647, 0.6921, 0.7384], ["Ga", 0.4029, 0.7929, 0.9027], ["O", 0.6446, 0.0976, 0.6314], ["O", 0.6393, 0.5431, 0.8984], ["Ga", 0.6951, 0.0884, 0.516], ["Ga", 0.5766, 0.519, 0.6253], ["Ga", 0.7126, 0.9427, 0.6494], ["O", 0.8984, 0.1402, 0.6041], ["Ga", 0.5942, 0.6961, 0.7846], ["Ga", 0.7312, 0.21, 0.9465], ["Ga", 0.193, 0.2116, 0.9459], ["O", 0.2902, 0.6826, 0.7929], ["Ga", 0.6689, 0.6001, 0.5137], ["O", 0.4435, 0.2801, 0.5374], ["O", 0.8578, 0.6383, 0.8368], ["O", 0.8619, 0.7533, 0.6836], ["Ga", 0.1702, 0.6692, 0.9234], ["Ga", 0.4339, 0.6469, 0.5595], ["O", 0.9661, 0.343, 0.9685], ["O", 0.9414, 0.6048, 0.6145], ["O", 0.7049, 0.6479, 0.7465], ["Ga", 0.6204, 0.289, 0.7738], ["O", 0.2498, 0.3632, 0.4991], ["O", 0.6799, 0.2126, 0.559], ["Ga", 0.01, 0.6149, 0.8628], ["O", 0.8734, 0.8829, 0.8386], ["O", 0.2858, 0.051, 0.7322], ["O", 0.0629, 0.486, 0.5339], ["O", 0.2022, 0.9403, 0.5323], ["Ga", 0.2889, 0.6003, 0.8392], ["Ga", 0.9837, 0.255, 0.5816], ["O", 0.3191, 0.5517, 0.7215], ["O", 0.458, 0.965, 0.6954], ["O", 0.2593, 0.9438, 0.6489], ["O", 0.2015, 0.0467, 0.8514], ["O", 0.6474, 0.0363, 0.8429], ["O", 0.4297, 0.4051, 0.4578], ["Ga", 0.1011, 0.3558, 0.8782], ["O", 0.2636, 0.3347, 0.9674], ["O", 0.858, 0.8956, 0.4591], ["O", 0.4794, 0.0316, 0.5561], ["O", 0.0955, 0.9004, 0.7822], ["O", 0.8775, 0.3708, 0.6064], ["O", 0.9375, 0.1139, 0.8575], ["O", 0.0558, 0.9457, 0.7013], ["O", 0.7563, 0.034, 0.6921], ["O", 0.8428, 0.5725, 0.9518], ["Ga", 0.1636, 0.2813, 0.7797], ["Ga", 0.9682, 0.1034, 0.9119], ["O", 0.5291, 0.5149, 0.6773], ["Ga", 0.0726, 0.1317, 0.8314], ["Ga", 0.929, 0.4383, 0.5103], ["Zn", 0.8077, 0.0412, 0.8351], ["O", 0.943, 0.8534, 0.5474], ["Ga", 0.8437, 0.5117, 0.5855], ["O", 0.3147, 0.3633, 0.6533], ["Ga", 0.5413, 0.9213, 0.8345], ["Ga", 0.8971, 0.4359, 0.9345], ["O", 0.2699, 0.8244, 0.7356], ["O", 0.6382, 0.2372, 0.9031], ["O", 0.7203, 0.5761, 0.6152], ["Ga", 0.3238, 0.0614, 0.6771], ["Ga", 0.5056, 0.0476, 0.6086], ["Ga", 0.4336, 0.1327, 0.5175], ["O", 0.5848, 0.6939, 0.5484], ["O", 0.0378, 0.0764, 0.4733], ["Ga", 0.5521, 0.4002, 0.7105], ["O", 0.748, 0.3709, 0.9455], ["O", 0.1852, 0.3972, 0.746], ["Ga", 0.137, 0.0116, 0.7439], ["O", 0.7964, 0.9009, 0.6092], ["O", 0.6949, 0.8858, 0.7586], ["O", 0.2565, 0.341, 0.8888], ["O", 0.5406, 0.2632, 0.6833], ["O", 0.2577, 0.0622, 0.9388], ["O", 0.4916, 0.3652, 0.9565], ["O", 0.9089, 0.7795, 0.7548], ["O", 0.4024, 0.1366, 0.6344], ["O", 0.5562, 0.1001, 0.4831], ["O", 0.0843, 0.2929, 0.8283], ["O", 0.9032, 0.8453, 0.9777], ["O", 0.3287, 0.4592, 0.8196], ["O", 0.8475, 0.0466, 0.5346], ["Ga", 0.1627, 0.0733, 0.51], ["Ga", 0.8955, 0.3715, 0.6629], ["Ga", 0.718, 0.6486, 0.9304], ["O", 0.1197, 0.3155, 0.5984], ["O", 0.788, 0.1738, 0.4799], ["O", 0.6416, 0.6421, 0.9783], ["O", 0.8033, 0.5121, 0.5339], ["Ga", 0.7832, 0.51, 0.7365], ["O", 0.0438, 0.3678, 0.6787], ["Ga", 0.112, 0.002, 0.6501], ["Zn", 0.3545, 0.5492, 0.6591], ["Ga", 0.8245, 0.8622, 0.5133], ["O", 0.1699, 0.5799, 0.8733], ["O", 0.6406, 0.1636, 0.9862], ["Ga", 0.1663, 0.3013, 0.651], ["Zn", 0.1004, 0.8435, 0.5646], ["O", 0.4674, 0.4161, 0.8819], ["O", 0.0221, 0.71, 0.9048], ["O", 0.6299, 0.7876, 0.8294], ["O", 0.8376, 0.0959, 0.9421], ["Zn", 0.3465, 0.4389, 0.7637], ["Zn", 0.2461, 0.7986, 0.6735], ["Ga", 0.7467, 0.7846, 0.7224], ["O", 0.095, 0.1364, 0.7753], ["O", 0.6264, 0.5935, 0.4595], ["Ga", 0.5926, 0.1789, 0.8561], ["O", 0.913, 0.2972, 0.533], ["O", 0.244, 0.8126, 0.9096], ["O", 0.2971, 0.1326, 0.4905], ["Zn", 0.1598, 0.3384, 0.5431], ["Ga", 0.6705, 0.1726, 0.688], ["O", 0.673, 0.9261, 0.5268], ["O", 0.5621, 0.4706, 0.5298], ["O", 0.1814, 0.5511, 0.6567], ["O", 0.6533, 0.8125, 0.6765], ["Ga", 0.3967, 0.4219, 0.5111], ["Ga", 0.7559, 0.2022, 0.6092], ["Ga", 0.5578, 0.8566, 0.5562], ["O", 0.4733, 0.7919, 0.9493], ["O", 0.8714, 0.0389, 0.7787], ["Ga", 0.3184, 0.8549, 0.5115], ["O", 0.7745, 0.2658, 0.6613], ["O", 0.5412, 0.8942, 0.6157], ["O", 0.4876, 0.7753, 0.7547], ["O", 0.1165, 0.6623, 0.9774], ["O", 0.4048, 0.8034, 0.5534], ["Ga", 0.7762, 0.767, 0.8511], ["O", 0.9075, 0.4133, 0.4571], ["O", 0.0766, 0.2191, 0.9081], ["O", 0.5583, 0.5629, 0.8077]]}, "structure_after_r2scan": {"lattice_angstrom": [[11.782, 0.0, 0.0], [0.0, 11.782, 0.0], [0.0, 0.0, 33.704]], "sites_fractional": [["Ga", 0.9611, 0.9758, 0.4343], ["In", 0.2792, 0.2718, 0.4457], ["Ga", 0.0075, 0.4917, 0.4284], ["In", 0.2039, 0.7006, 0.4336], ["Ga", 0.4931, 0.9921, 0.4455], ["In", 0.7805, 0.2782, 0.4314], ["Ga", 0.5101, 0.4973, 0.4307], ["In", 0.743, 0.7283, 0.4361], ["As", 0.1257, 0.357, 0.3934], ["As", 0.3856, 0.1236, 0.3986], ["As", 0.1064, 0.868, 0.3955], ["As", 0.3814, 0.6261, 0.3939], ["As", 0.619, 0.3678, 0.3899], ["As", 0.8859, 0.1253, 0.3892], ["As", 0.609, 0.8701, 0.3984], ["As", 0.8875, 0.6241, 0.3906], ["Ga", 0.0031, 0.2474, 0.3477], ["In", 0.2486, 0.9997, 0.3527], ["Ga", 0.9987, 0.7505, 0.348], ["In", 0.2496, 0.4964, 0.3498], ["Ga", 0.4973, 0.2415, 0.3497], ["In", 0.7423, 0.9957, 0.3511], ["Ga", 0.4961, 0.7521, 0.3506], ["In", 0.7505, 0.4999, 0.3482], ["As", 0.1151, 0.125, 0.3059], ["As", 0.385, 0.375, 0.3059], ["As", 0.1151, 0.625, 0.3059], ["As", 0.385, 0.875, 0.3059], ["As", 0.6151, 0.125, 0.3059], ["As", 0.885, 0.375, 0.3059], ["As", 0.6151, 0.625, 0.3059], ["As", 0.885, 0.875, 0.3059], ["Ga", 0.0, 0.0, 0.2622], ["In", 0.25, 0.25, 0.2622], ["Ga", 0.0, 0.5, 0.2622], ["In", 0.25, 0.75, 0.2622], ["Ga", 0.5, 0.0, 0.2622], ["In", 0.75, 0.25, 0.2622], ["Ga", 0.5, 0.5, 0.2622], ["In", 0.75, 0.75, 0.2622], ["As", 0.1151, 0.375, 0.2185], ["As", 0.385, 0.125, 0.2185], ["As", 0.1151, 0.875, 0.2185], ["As", 0.385, 0.625, 0.2185], ["As", 0.6151, 0.375, 0.2185], ["As", 0.885, 0.125, 0.2185], ["As", 0.6151, 0.875, 0.2185], ["As", 0.885, 0.625, 0.2185], ["Ga", 0.0, 0.25, 0.1748], ["In", 0.25, 0.0, 0.1748], ["Ga", 0.0, 0.75, 0.1748], ["In", 0.25, 0.5, 0.1748], ["Ga", 0.5, 0.25, 0.1748], ["In", 0.75, 0.0, 0.1748], ["Ga", 0.5, 0.75, 0.1748], ["In", 0.75, 0.5, 0.1748], ["As", 0.1151, 0.125, 0.1311], ["As", 0.385, 0.375, 0.1311], ["As", 0.1151, 0.625, 0.1311], ["As", 0.385, 0.875, 0.1311], ["As", 0.6151, 0.125, 0.1311], ["As", 0.885, 0.375, 0.1311], ["As", 0.6151, 0.625, 0.1311], ["As", 0.885, 0.875, 0.1311], ["Ga", 0.0, 0.0016, 0.0883], ["In", 0.254, 0.2496, 0.086], ["Ga", 0.0009, 0.499, 0.0903], ["In", 0.2532, 0.7504, 0.0869], ["Ga", 0.4999, 0.0024, 0.0836], ["In", 0.747, 0.2503, 0.0875], ["Ga", 0.4969, 0.5031, 0.0876], ["In", 0.7415, 0.7586, 0.0864], ["As", 0.1153, 0.3829, 0.0468], ["As", 0.3852, 0.1293, 0.0381], ["As", 0.1169, 0.8798, 0.0443], ["As", 0.3823, 0.6227, 0.0416], ["As", 0.6153, 0.3813, 0.0456], ["As", 0.8809, 0.1208, 0.0459], ["As", 0.6117, 0.877, 0.0366], ["As", 0.891, 0.6294, 0.0499], ["Ga", 0.9994, 0.2524, 0.0077], ["In", 0.2201, 0.0257, 0.9989], ["Ga", 0.9974, 0.7516, 0.0049], ["In", 0.2135, 0.5309, 0.0014], ["Ga", 0.5147, 0.2555, 0.9987], ["In", 0.7822, 0.9774, 0.9974], ["Ga", 0.5077, 0.7274, 0.9955], ["In", 0.7494, 0.5185, 0.0079], ["O", 0.6035, 0.2658, 0.8247], ["Ga", 0.8838, 0.6136, 0.7883], ["O", 0.3765, 0.6382, 0.8689], ["O", 0.8726, 0.4801, 0.7647], ["O", 0.4276, 0.8942, 0.4855], ["O", 0.0903, 0.143, 0.9845], ["O", 0.4246, 0.5811, 0.6073], ["Ga", 0.5769, 0.3635, 0.9131], ["O", 0.0645, 0.1672, 0.5397], ["Ga", 0.3214, 0.3033, 0.846], ["Ga", 0.8811, 0.9693, 0.5832], ["O", 0.7597, 0.7083, 0.4966], ["Ga", 0.3543, 0.9051, 0.7472], ["Ga", 0.9912, 0.7651, 0.694], ["O", 0.3932, 0.9638, 0.7965], ["Ga", 0.2999, 0.0685, 0.8234], ["Ga", 0.4211, 0.2697, 0.6388], ["O", 0.26, 0.5324, 0.9418], ["Ga", 0.7978, 0.6233, 0.6516], ["Ga", 0.0714, 0.6208, 0.6161], ["O", 0.5328, 0.3522, 0.6086], ["O", 0.3644, 0.7064, 0.6775], ["Ga", 0.6994, 0.0045, 0.7464], ["Ga", 0.1635, 0.9385, 0.8998], ["O", 0.01, 0.9387, 0.9113], ["Ga", 0.8955, 0.8731, 0.7891], ["O", 0.6245, 0.1421, 0.7434], ["O", 0.1249, 0.6748, 0.5683], ["O", 0.7355, 0.7545, 0.9067], ["O", 0.652, 0.3692, 0.7371], ["O", 0.0728, 0.7506, 0.6479], ["Ga", 0.1554, 0.5931, 0.5188], ["O", 0.3129, 0.5465, 0.5318], ["O", 0.4413, 0.332, 0.7543], ["O", 0.391, 0.158, 0.8555], ["O", 0.022, 0.6469, 0.8108], ["Ga", 0.4898, 0.5316, 0.8595], ["O", 0.03, 0.9599, 0.6013], ["O", 0.1499, 0.136, 0.6651], ["O", 0.0565, 0.6457, 0.7256], ["Ga", 0.1145, 0.7214, 0.7731], ["O", 0.2214, 0.7268, 0.4937], ["O", 0.7989, 0.4924, 0.6834], ["O", 0.2587, 0.2103, 0.8011], ["Ga", 0.1151, 0.4949, 0.7061], ["Ga", 0.33, 0.3923, 0.9307], ["O", 0.4043, 0.8937, 0.8721], ["Ga", 0.4769, 0.8134, 0.6731], ["Zn", 0.8977, 0.8086, 0.9225], ["O", 0.9557, 0.4379, 0.8854], ["Ga", 0.5652, 0.3256, 0.5545], ["Ga", 0.9185, 0.1484, 0.5058], ["O", 0.1031, 0.5748, 0.4612], ["Ga", 0.3246, 0.669, 0.7369], ["Ga", 0.3764, 0.77, 0.9023], ["O", 0.6181, 0.1076, 0.6286], ["O", 0.6021, 0.5224, 0.8984], ["Ga", 0.6854, 0.0875, 0.5149], ["Ga", 0.5489, 0.5056, 0.625], ["Ga", 0.6784, 0.9097, 0.6491], ["O", 0.8779, 0.1307, 0.605], ["Ga", 0.5566, 0.6721, 0.7845], ["Ga", 0.6996, 0.179, 0.9398], ["Ga", 0.1712, 0.1924, 0.9384], ["O", 0.2482, 0.6575, 0.7905], ["Ga", 0.6521, 0.5916, 0.5106], ["O", 0.4268, 0.2702, 0.5376], ["O", 0.8225, 0.6149, 0.8402], ["O", 0.839, 0.7387, 0.684], ["Ga", 0.143, 0.6509, 0.9227], ["Ga", 0.415, 0.644, 0.558], ["O", 0.9337, 0.3488, 0.9732], ["O", 0.9139, 0.5878, 0.6149], ["O", 0.6655, 0.6235, 0.7465], ["Ga", 0.5798, 0.2694, 0.7733], ["O", 0.2362, 0.3494, 0.4997], ["O", 0.6681, 0.2088, 0.5568], ["Ga", 0.9798, 0.5933, 0.8634], ["O", 0.8359, 0.8618, 0.8394], ["O", 0.2475, 0.028, 0.732], ["O", 0.0471, 0.4775, 0.5324], ["O", 0.1784, 0.932, 0.5315], ["Ga", 0.2561, 0.5803, 0.8377], ["Ga", 0.9626, 0.2414, 0.5808], ["O", 0.2798, 0.5294, 0.7192], ["O", 0.4256, 0.944, 0.6999], ["O", 0.2322, 0.932, 0.6487], ["O", 0.1629, 0.0221, 0.8485], ["O", 0.6085, 0.0167, 0.8393], ["O", 0.4147, 0.3991, 0.4576], ["Ga", 0.0636, 0.3294, 0.8749], ["O", 0.2625, 0.2912, 0.9639], ["O", 0.8525, 0.8854, 0.4573], ["O", 0.4686, 0.0184, 0.5555], ["O", 0.0523, 0.8717, 0.7787], ["O", 0.8442, 0.3558, 0.6069], ["O", 0.9009, 0.0896, 0.8554], ["O", 0.0244, 0.9267, 0.6974], ["O", 0.7094, 0.0093, 0.6908], ["O", 0.8052, 0.5431, 0.9487], ["Ga", 0.1234, 0.2568, 0.7768], ["Ga", 0.9383, 0.0755, 0.9091], ["O", 0.4956, 0.4986, 0.6763], ["Ga", 0.0337, 0.1058, 0.8283], ["Ga", 0.9114, 0.4322, 0.5102], ["Zn", 0.7691, 0.0185, 0.8335], ["O", 0.9176, 0.8428, 0.5481], ["Ga", 0.8142, 0.4976, 0.5855], ["O", 0.2923, 0.3477, 0.6511], ["Ga", 0.5061, 0.8977, 0.8329], ["Ga", 0.8666, 0.4104, 0.9307], ["O", 0.2305, 0.801, 0.7338], ["O", 0.5777, 0.1981, 0.9055], ["O", 0.692, 0.5644, 0.6145], ["Ga", 0.3002, 0.0445, 0.6779], ["Ga", 0.489, 0.0334, 0.6086], ["Ga", 0.421, 0.1235, 0.5177], ["O", 0.5541, 0.6934, 0.5362], ["O", 0.0258, 0.071, 0.473], ["Ga", 0.5144, 0.3836, 0.71], ["O", 0.7336, 0.3278, 0.9248], ["O", 0.1465, 0.3759, 0.7447], ["Ga", 0.0989, 0.9857, 0.7422], ["O", 0.7755, 0.8917, 0.6107], ["O", 0.6494, 0.8639, 0.757], ["O", 0.2163, 0.3164, 0.8878], ["O", 0.5126, 0.2485, 0.6823], ["O", 0.2303, 0.0409, 0.9346], ["O", 0.4816, 0.3615, 0.9577], ["O", 0.8564, 0.7482, 0.7598], ["O", 0.378, 0.1178, 0.6343], ["O", 0.5457, 0.1025, 0.4833], ["O", 0.0447, 0.2664, 0.8254], ["O", 0.8879, 0.8384, 0.979], ["O", 0.2923, 0.4372, 0.819], ["O", 0.8345, 0.0425, 0.5346], ["Ga", 0.1483, 0.0685, 0.5097], ["Ga", 0.8685, 0.3605, 0.6636], ["Ga", 0.6804, 0.6262, 0.9308], ["O", 0.0921, 0.3115, 0.5983], ["O", 0.7784, 0.1659, 0.4778], ["O", 0.6296, 0.6353, 0.9824], ["O", 0.7833, 0.5031, 0.5332], ["Ga", 0.746, 0.4886, 0.7363], ["O", 0.021, 0.366, 0.6776], ["Ga", 0.0874, 0.9941, 0.6484], ["Zn", 0.3267, 0.5338, 0.6566], ["Ga", 0.8099, 0.8538, 0.5104], ["O", 0.141, 0.567, 0.873], ["O", 0.633, 0.1576, 0.9871], ["Ga", 0.1438, 0.2898, 0.6493], ["Zn", 0.0749, 0.8347, 0.5635], ["O", 0.431, 0.391, 0.8819], ["O", 0.991, 0.6859, 0.9065], ["O", 0.5959, 0.7641, 0.829], ["O", 0.8078, 0.0663, 0.9389], ["Zn", 0.3049, 0.4166, 0.7625], ["Zn", 0.2232, 0.7824, 0.6686], ["Ga", 0.7202, 0.7598, 0.7252], ["O", 0.0551, 0.1107, 0.7725], ["O", 0.6205, 0.5793, 0.4564], ["Ga", 0.5472, 0.1539, 0.8555], ["O", 0.8979, 0.2901, 0.5325], ["O", 0.2182, 0.7913, 0.909], ["O", 0.2864, 0.1158, 0.4898], ["Zn", 0.1382, 0.3312, 0.5423], ["Ga", 0.6422, 0.1566, 0.6857], ["O", 0.6617, 0.9233, 0.5193], ["O", 0.5453, 0.4625, 0.5294], ["O", 0.156, 0.5366, 0.6522], ["O", 0.6298, 0.774, 0.6781], ["Ga", 0.3804, 0.4146, 0.5111], ["Ga", 0.7369, 0.1985, 0.6093], ["Ga", 0.5233, 0.8571, 0.5322], ["O", 0.4602, 0.7577, 0.9461], ["O", 0.83, 0.0113, 0.7768], ["Ga", 0.2964, 0.8475, 0.514], ["O", 0.7582, 0.2478, 0.6647], ["O", 0.5258, 0.8935, 0.6277], ["O", 0.4467, 0.7495, 0.7556], ["O", 0.1057, 0.663, 0.9779], ["O", 0.382, 0.7997, 0.5566], ["Ga", 0.7409, 0.7448, 0.8526], ["O", 0.8962, 0.4079, 0.4568], ["O", 0.0364, 0.2001, 0.9077], ["O", 0.5224, 0.5388, 0.8077]]}, "definitions": "The barrier for holes is the channel's valence edge less the insulator's, and that for electrons is the insulator's conduction edge less the channel's. By our own rule, the glass's valence edge passes over one filled level for every 20 anions, which in oxides usually puts it 0.2 to 0.7 eV under the highest, and with nitrogen can put it further. Its conduction edge passes over up to as many empty levels that are spread over fewer than ten atoms.", "run_times": ["r²SCAN and HSE06 on the channel's crystal in our DFT code (8 atoms): 279 s on 16 vCPUs (AMD EPYC).", "melt, quench and vibrations of the glass with PET-MAD, 6 runs (125 atoms): 3,439 to 6,053 s each on 4 vCPUs (AMD EPYC).", "r²SCAN relaxation of the glass in our DFT code, 6 runs (125 atoms): 181 to 2,548 s each on 16 vCPUs (AMD EPYC, Intel Xeon).", "levels of the glass in our DFT code, once with HSE06 and twice with dielectric-dependent PBE0, 6 runs (125 atoms): 420 to 865 s each on 16 vCPUs (AMD EPYC, Intel Xeon).", "melt and quench of the insulator on the channel with PET-MAD, 10 runs (274 atoms): 1,322 to 1,615 s each on 16 vCPUs (AMD EPYC).", "r²SCAN relaxation of the stack in our DFT code, 10 runs (274 atoms): 302 to 954 s each on 16 vCPUs (AMD EPYC, Intel Xeon)."]}